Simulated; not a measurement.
{"formula": "Mn2FeO4", "space_group": "I4_1/amd", "property": "magnetocrystalline anisotropy and orbital moments", "method": {"name": "r²SCAN with spin–orbit coupling, by second variation with a local stand-in for r²SCAN's exchange–correlation kernel in the spins' response", "program": "dft", "known_error": "On insulators with first-row d³ or high-spin d⁵ ions in our tests, it missed the measured anisotropy by up to 0.35 meV per magnetic atom."}, "notes": ["The finest k-mesh has 1,960 points, with 93 empty bands and a smearing of 0.1 eV.", "In the calculated order, spins are parallel out to 3.11 Å, and opposed in all of the Fe–Mn pairs at 3.41 Å and in none of the Fe–Fe pairs at 3.71 Å. The real crystal's pattern can be another.", "The remaining notes are on the crystal's structure and ground state.", "In our tests on oxides, the gap in r²SCAN with a U missed measured ones by 0.5 eV on average, and was about as often too wide as too narrow.", "r²SCAN+U can choose the wrong magnetic order, or give one to a crystal that really has none."], "caution": "Some of these results are doubtful; see the notes after them.", "structure": {"origin_choice": 2, "cell": {"a": 5.727, "c": 9.431}, "sites": [["Mn", "8c", 0, 0, 0], ["Fe", "4b", 0, 0.25, 0.375], ["O", "16h", 0, 0.0227, 0.7573]], "relaxed_in": "r²SCAN+U (U = 1.7 eV on Mn and 2.5 eV on Fe)", "starting_structure": "a calculated one from the Materials Project"}, "values": {"anisotropy_constant_MJ_per_m3": null}, "ground_state": {"method": "r²SCAN+U", "program": "dft", "energy_above_hull_meV_per_atom": 48, "magnetic_order": "ferrimagnetic"}, "notes_on_the_results": {"notes": ["None of the figures below is given as a value, since r²SCAN loses the gap that the crystal has in its ground state.", "Spin–orbit coupling is added to the collinear state by second variation. In r²SCAN the spin moments within atomic spheres are Mn 3.40, Fe −3.46 μB. This calculation leaves out the U, so its moments and gap differ from the ground state's. The net spin moment gives μ₀M = 0.60 T. The magnetic atoms are taken to be those of Mn and Fe.", "The easy axis comes out as c. Spins at right angles to it, along a, cost 0.49 meV per magnetic atom more, so K = 3.07 MJ/m³, to within about 0.01 from the k-points and their smearing.", "Orbital moments within atomic spheres, in second variation, with the spins along c and then along a, and positive where parallel to the atom's spin: Mn −0.019 and −0.004; Fe 0.051 and 0.033 μB.", "The remaining notes are on the crystal's structure and ground state.", "Another structure of this formula, one from the Materials Project in space group Imma, lies 29 meV per atom below the crystal."]}, "run_times": {"this_property": ["r²SCAN single point with force-theorem magnetic anisotropy (14 atoms, 5×5×5 k-mesh, spin-polarised): 50 s on 4 vCPUs (AMD EPYC).", "r²SCAN single point with force-theorem magnetic anisotropy, 2 runs (14 atoms, 245 k-points, spin-polarised): 32 s and 84 s (1,960-point k-mesh for the non-self-consistent bands) on 16 vCPUs (AMD EPYC).", "pymatgen, Ewald sums of magnetic dipoles: 1 s on 4 vCPUs (AMD EPYC).", "Together these used 34 vCPU-minutes."]}}